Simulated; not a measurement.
{"formula": "Li3VSiO4(CO3)", "space_group": "P2_1/m", "property": "magnetic ground state among collinear orders", "method": {"name": "r²SCAN+U (U = 1 eV on V)", "program": "dft", "known_error": "On oxides and halides with a U in our tests, it told rightly whether a magnet has a net moment or is an antiferromagnet in 158 of 184, missed measured ordered moments by 0.3 μB on average, and gave an order to 10 of 11 that really have none. Its competing phases and elements may have used any of our builds. Put on one zero, their energies agreed within 0.13 meV per atom in nine of ten, but about one magnetic run in fifty ended in another state."}, "notes": ["The moments are spins alone, and a site's is that within a sphere whose radius is about 0.4 of its atom's shortest bond.", "In our tests on oxides, the gap in r²SCAN with a U missed measured ones by 0.5 eV on average, and was about as often too wide as too narrow."], "caution": "Some of these results are doubtful; see the notes after them.", "structure": {"cell": {"a": 4.958, "b": 6.378, "c": 8.312, "beta": 94.91}, "sites": [["Li", "2e", 0.2178, 0.25, 0.11], ["Li", "4f", 0.2515, 0.533, 0.712], ["V", "2e", 0.8091, 0.25, 0.6797], ["Si", "2e", 0.286, 0.25, 0.4192], ["C", "2e", 0.6944, 0.25, 0.9676], ["O", "2e", 0.163, 0.25, 0.5933], ["O", "2e", 0.5147, 0.25, 0.8449], ["O", "2e", 0.6156, 0.25, 0.4477], ["O", "2e", 0.625, 0.25, 0.1117], ["O", "2e", 0.9434, 0.25, 0.9343], ["O", "4f", 0.1783, 0.0549, 0.3033]], "relaxed_in": "r²SCAN+U (U = 1 eV on V)", "starting_structure": "a calculated one from the Materials Project"}, "values": {"magnetic_order": "antiferromagnetic", "kind_of_order_is_decided_in_this_method": true, "net_moment_μB_per_formula_unit": 0.0, "site_moments_μB": {"V": [1.53, -1.53]}, "list_of_orders": [{"order": "the ground state's order (spins opposed in half of the V–V pairs at 4.86 Å, all at 4.96 Å, half at 6.35 Å and all at 6.38 Å)", "energy_meV_per_magnetic_atom": -1.7}, {"order": "spins opposed in none of the V–V pairs at 4.86 Å, all at 4.96 Å, all at 6.35 Å and none at 6.38 Å", "energy_meV_per_magnetic_atom": -1.4}, {"order": "spins opposed in none of the V–V pairs at 4.86 Å, all at 4.96 Å, none at 6.35 Å and none at 6.38 Å", "energy_meV_per_magnetic_atom": -1.4}, {"order": "spins opposed in all of the V–V pairs at 4.86 Å, all at 4.96 Å, all at 6.35 Å and none at 6.38 Å", "energy_meV_per_magnetic_atom": -1.3}, {"order": "parallel spins", "energy_meV_per_magnetic_atom": 0}]}, "ground_state": {"method": "r²SCAN+U", "program": "dft", "energy_above_hull_meV_per_atom": 46}, "notes_on_the_results": {"notes": ["By their coarse meshes of k-points, the list's energies can be several meV off.", "Spins are opposed in half of the V–V pairs at 4.86 Å and in all at 4.96 Å. The spins form alternating (110) layers, 3.9 Å apart.", "This is the lowest state found from 11 collinear starts. The list's distances and energies, per V, are from rougher runs with fewer k-points, on the structure relaxed from parallel spins. With the full k-points, and relaxed only where that promised a gain, this state lies 1.7 meV per V below parallel spins. Relaxing this order promised next to no gain, so its structure is the one to which the parallel start relaxed. The list leaves out further states, from −1.2 up.", "The electrons with a U may settle in several states, and this is the lowest that a search found in this cell."]}}